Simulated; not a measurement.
{"material": "amorphous Hf₇₆Ti₁₃La₁₁ oxide", "nominal_atomic_percent": {"Hf": 25.81, "La": 3.74, "O": 66.04, "Ti": 4.41}, "how_its_cells_were_made": "The learned potential PET-MAD-S 1.6 cooled 6 melts of about 101 atoms (starting temperature 4000 to 4500 K) at 88 to 99 K/ps, with its pressure corrected to DFT's, to 45% of their starting temperature, and then to 300 K in a few ps. VASP, in r²SCAN+rVV10 without spin, then relaxed each glass's atoms and volume at 0 K. Springs kept the hot anions from pairing. So fast a quench leaves more disorder than a real glass has, and the composition may really crystallise or unmix.", "cell": "Number 6 of 6. One cell's values scatter about the glass's.", "atoms_in_the_cell": {"Hf": 26, "La": 2, "O": 65, "Ti": 5}, "structure": {"method": "A learned potential's quench, last relaxed in r²SCAN+rVV10 by our DFT code.", "cubic_cell_side_angstrom": 10.762, "positions_angstrom": {"Hf": [[8.71, 6.64, 0.32], [8.65, 1.73, 3.42], [5.67, 7.21, 2.94], [2.01, 9.51, 7.07], [6.71, 0.52, 5.89], [9.97, 4.91, 8.8], [1.37, 2.24, 4.69], [8.04, 1.54, 8.85], [8.06, 3.87, 6.33], [10.08, 10.57, 5.99], [8.49, 7.08, 5.69], [8.25, 9.18, 2.87], [0.22, 4.81, 2.24], [5.06, 4.11, 8.66], [9.99, 8.69, 8.72], [2.0, 2.07, 7.94], [4.83, 0.41, 8.74], [2.75, 1.34, 1.19], [3.65, 10.18, 3.69], [4.93, 8.27, 6.07], [6.88, 9.38, 10.58], [5.32, 2.8, 3.73], [7.71, 4.81, 2.79], [0.38, 2.7, 10.7], [5.84, 2.34, 0.48], [9.9, 10.62, 0.45]], "La": [[3.54, 4.99, 1.46], [2.2, 8.28, 0.86]], "O": [[7.28, 2.49, 4.91], [1.32, 0.93, 6.27], [3.91, 2.52, 8.11], [4.13, 7.17, 1.78], [0.63, 0.98, 1.26], [8.62, 0.32, 2.03], [5.65, 4.88, 3.03], [8.07, 5.33, 9.71], [9.19, 8.71, 6.72], [10.19, 8.7, 3.23], [9.37, 3.45, 2.74], [6.28, 1.48, 7.63], [5.72, 9.94, 6.9], [7.68, 7.82, 9.5], [5.47, 6.08, 9.17], [10.16, 6.86, 9.64], [0.57, 3.31, 8.79], [10.33, 1.29, 4.41], [3.35, 10.27, 1.61], [0.77, 5.59, 7.57], [4.35, 1.18, 10.58], [2.55, 6.37, 10.02], [10.32, 4.58, 0.16], [2.26, 8.71, 3.33], [0.14, 10.33, 7.83], [6.65, 3.0, 9.58], [1.98, 1.7, 10.02], [7.0, 6.32, 1.51], [0.99, 4.1, 3.95], [6.47, 8.96, 1.79], [3.89, 3.69, 4.71], [8.57, 0.84, 6.91], [5.2, 8.89, 4.09], [9.45, 1.7, 10.37], [7.88, 5.19, 4.74], [6.42, 4.57, 7.25], [1.15, 8.05, 8.18], [4.8, 6.5, 4.93], [9.32, 5.97, 2.18], [6.81, 0.67, 10.43], [6.96, 2.73, 2.27], [1.86, 3.46, 6.3], [8.7, 10.2, 9.48], [1.65, 3.46, 1.41], [4.32, 2.5, 2.04], [5.21, 9.43, 9.62], [3.38, 9.72, 5.6], [1.3, 6.46, 2.25], [7.55, 7.69, 4.0], [2.55, 1.2, 3.49], [0.74, 9.1, 5.47], [3.59, 5.22, 7.49], [8.81, 3.26, 8.13], [2.96, 0.11, 8.2], [3.45, 7.9, 7.38], [10.38, 6.5, 4.97], [10.01, 3.79, 5.83], [8.75, 5.77, 7.25], [4.63, 3.91, 10.64], [8.84, 8.71, 0.91], [2.13, 6.17, 5.19], [8.16, 10.53, 4.55], [5.26, 0.88, 4.41], [0.39, 9.35, 10.42], [6.69, 7.36, 6.77]], "Ti": [[0.8, 7.87, 4.05], [0.59, 4.99, 5.76], [3.61, 5.26, 5.62], [2.33, 6.56, 8.28], [7.0, 6.36, 8.42]]}}, "density": {"method": "The volume that VASP's r²SCAN+rVV10 gave after the learned potential's quench.", "known_error": "It was 4% from the measured density (root mean square) in 45 oxide glasses and dense films.", "g_per_cm3": 8.26}, "thermal_conductivity": {"method": "Calculated by the harmonic theory of Allen and Feldman, in r²SCAN+rVV10 without spin, by our plane-wave PAW DFT code. That relaxed the cell's atoms again at its volume, to 0.003 eV/Å, and found its force constants by perturbation theory, at 500 eV and Γ. They were interpolated to 4×4×4 wavevectors, with the long-ranged forces of the Born charges. A mode's diffusivity sums its couplings to the others by the heat flux, and we gave that sum's delta function a Gaussian's standard deviation of 1.1 meV, which is four spacings of the lower half of the modes. The modes have Bose–Einstein statistics, and the structure is frozen at every temperature. Anharmonicity, the long free paths of sound waves, any electrons' heat and a film's interfaces are left out.", "known_error": "It usually reads low, and it failed its check on films. For about 55 bulk oxide glasses at room temperature, it gave a median 0.8 of the measured value, and 0.65 to 1.1 for eight in ten. About a quarter of those were measured as diffusivities, which we multiplied by our own heat capacities. For 19 oxide and nitride films the median was 0.8 too, but that range was 0.5 to 1.6, and it predicted the changes between one laboratory's films no better than assuming none. In–Zn and In–Ga–Zn oxides read 0.45 to 0.75, and no oxide of Hf or Zr could be checked. Other temperatures are nearly unchecked, and the cold values can be much lower still, as Si₃N₄'s was at 100 K.", "at_300_k_w_per_m_k": 0.833, "along_x_y_and_z_at_300_k_w_per_m_k": [0.843, 0.866, 0.79], "by_temperature_w_per_m_k": {"100 K": 0.405, "150 K": 0.56, "200 K": 0.679, "250 K": 0.768, "300 K": 0.833, "400 K": 0.915, "500 K": 0.962, "600 K": 0.99}}, "dielectric_response": {"method": "Perturbation theory in r²SCAN+rVV10 by our DFT code, on a shifted 2×2×2 mesh, with the ions' part from the harmonic modes at Γ. One soft mode can dominate that part in a cell.", "known_error": "These weren't themselves checked against measurements. In 356 oxide cells both constants were a median 2% above those of a method in VASP, whose static constant erred by about 25% against measured oxides. That one was 1.6 to 1.8 times too high for five of nine films with much La or Zr, and only 0.4 to 0.6 of the four highest measured constants, those of Nb₂O₅, SrTa₂O₆, LaLuO₃ and a bismuth borate.", "electronic_dielectric_constant": 4.4, "static_dielectric_constant": 21.1, "mean_born_charges_e": {"Hf": 5.03, "La": 4.44, "O": -2.51, "Ti": 4.72}}, "run_times": ["r²SCAN+rVV10 relaxation, perturbation theory with a field and Allen–Feldman sums in our DFT code (98 atoms): 770 s on 16 vCPUs (AMD EPYC)."]}